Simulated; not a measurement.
{"formula": "Ge4Te3Se", "space_group": "P2/c", "property": "band gap under pressure", "method": {"name": "r²SCAN+rVV10, from cells of slightly less and more volume with the shape and atoms relaxed, at 0 K", "program": "dft", "known_error": "In our tests of r²SCAN on nine mostly stiff crystals without moments, the gap's dE/d ln V was on average 1.0 eV from the measured one and its dE/dP 7 meV per GPa, though a soft crystal's error per GPa can be many times that."}, "notes": ["The remaining notes are on the crystal's structure and ground state.", "The ground state's two gaps alone don't show whether spin–orbit coupling has inverted the bands."], "caution": "Some of these results are doubtful; see the notes after them.", "values": {"gap_slope_with_pressure_meV_per_GPa": -89.7, "gap_slope_with_log_volume_eV": 2.98, "least_direct_gap_slope_with_log_volume_eV": null, "hydrostatic_bulk_modulus_GPa": 33.2}, "structure": {"cell": {"a": 7.178, "b": 8.523, "c": 7.197, "beta": 109.95}, "sites": [["Ge", "4g", 0.2473, 0.1483, 0.4917], ["Ge", "4g", 0.2679, 0.3413, 0.0157], ["Te", "2e", 0, 0.3722, 0.25], ["Te", "2e", 0, 0.8774, 0.25], ["Te", "2f", 0.5, 0.6231, 0.25], ["Se", "2f", 0.5, 0.1377, 0.25]], "relaxed_in": "r²SCAN+rVV10", "starting_structure": "a calculated one from the Alexandria database"}, "ground_state": {"method": "r²SCAN+rVV10", "program": "dft", "energy_above_hull_meV_per_atom": 60, "band_gap_eV": 0.32, "band_gap_with_spin_orbit_eV": 0.29, "magnetic_order": "none"}, "notes_on_the_results": {"notes": ["With 1% less and more volume (steps of 0.01 in ln V), and the shape and atoms relaxed, the pressure changes by +0.35 and −0.32 GPa, which is a bulk modulus of 33.2 GPa. Each 1% of volume changes a by 0.23%, b by 0.61% and c by 0.22%, and the angles too.", "The r²SCAN+rVV10 gap changes by −28 meV when squeezed and by +31 meV when stretched, so dE/d ln V is 2.98 eV and dE/dP is −89.7 meV per GPa.", "The least direct gap changes by −32 meV when squeezed and by +36 meV when stretched. Those make no single slope. The squeezed side alone gives a dE/d ln V of 3.21 eV and the stretched side 3.64, and neither counts as a result.", "Its elastic constants didn't settle whether the structure is mechanically stable, and these results are for it with its symmetry kept.", "Spin–orbit coupling may invert the bands, and these values, which leave it out, could then be far off.", "The remaining notes are on the crystal's structure and ground state.", "In r²SCAN+rVV10, a gap as narrow as this crystal's is often half the real one, or less."]}, "run_times": {"this_property": ["r²SCAN+rVV10 relaxation in a fixed cell, 9 runs (16 atoms, 120 k-points): from 13 s (1 step) to 43 s (6 steps) on 16 vCPUs (AMD EPYC), summing to 4.6 min.", "r²SCAN+rVV10 single point with band energies, 3 runs (16 atoms, 60 k-points, bands at 38 k-points): 8 to 12 s each on 16 vCPUs (AMD EPYC), summing to 32 s.", "Together these used 82 vCPU-minutes."]}}